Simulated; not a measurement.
{"formula": "SnPO3F", "space_group": "P2_1/c", "property": "one free layer's structure and bands, and the energy to peel it off the crystal", "method": {"name": "r²SCAN+rVV10, with HSE06 for the gap that is marked so", "program": "dft", "known_error": "In our tests its exfoliation energies lay within the wide scatter of measurements for three crystals and 35% under the one measurement for a fourth, the gaps of 11 monolayers were on average a fifth narrower than tunnelling spectra give on a substrate (which itself narrows them), and the ionisation energies of three dichalcogenides were within 0.15 eV of the usual values on a substrate, so that with the narrow gaps their affinities came out 0.4 to 0.6 eV too large, while wide-gap BN's ionisation energy was 1.5 eV too small. Those tests were all without HSE06."}, "notes": ["Here k is in the reciprocal vectors of the layer's cell.", "The layer's other figures leave out spin–orbit coupling.", "The shortest contact between the crystal's layers is F–F.", "The layer was relaxed with about 14 Å of vacuum between its images, keeping its symmetry, and wasn't tested for distortions or unstable vibrations. Its cell is converged to about 0.3% by its stress, with any steps made between relaxations in fixed cells.", "The space group and the ground state are the bulk crystal's, as are the sizes of the errors in the later notes, though their warnings about the method hold for the layer too.", "The remaining notes are on the crystal's structure and ground state.", "The gap in r²SCAN+rVV10 is typically 20 to 30% too narrow, by our tests."], "caution": "Some of these results are doubtful; see the notes after them.", "values": {"exfoliation_energy_meV_per_Å2": 20.8, "exfoliation_energy_meV_per_atom": 48, "layer_band_gap_eV": 4.28, "layer_gap_is_direct": true, "layer_valence_top_at": "k = (0.5, 0)", "layer_conduction_bottom_at": "k = (0.5, 0)", "layer_band_gap_hse06_eV": 5.01, "layer_band_gap_with_spin_orbit_eV": 4.26, "layer_ionisation_energy_eV": 6.93, "layer_electron_affinity_eV": 2.64, "layer_magnetic_order": "none", "layer_thickness_between_outermost_nuclei_Å": 4.7, "layer_strain_when_freed_percent": {"least": -1.3, "greatest": -0.7}, "layer_spacing_in_the_crystal_Å": 6.22, "shortest_contact_between_layers_Å": 2.66}, "structure": {"free_layer": {"layer_group_in_its_standard_setting": "p11a", "cell": {"a": 4.586, "b": 6.024, "gamma": 97.87}, "columns": ["element", "x", "y", "height_Å"], "atoms": [["Sn", 0.9645, 0.2369, -1.435], ["Sn", 0.9645, 0.7369, 1.435], ["P", 0.4032, 0.8403, -1.321], ["P", 0.4032, 0.3403, 1.321], ["O", 0.2606, 0.007, -2.136], ["O", 0.6911, 0.9414, -0.656], ["O", 0.2016, 0.6967, -0.363], ["O", 0.2016, 0.1967, 0.363], ["O", 0.6911, 0.4414, 0.656], ["O", 0.2606, 0.5071, 2.136], ["F", 0.4922, 0.6668, -2.351], ["F", 0.4922, 0.1668, 2.351]], "relaxed_in": "r²SCAN+rVV10"}, "bulk_crystal": {"cell": {"a": 4.623, "b": 12.443, "c": 6.099, "beta": 98.1}, "sites": [["Sn", "4e", 0.0289, 0.1249, 0.2655], ["P", "4e", 0.4029, 0.6483, 0.8419], ["O", "4e", 0.2132, 0.7302, 0.7071], ["O", "4e", 0.2401, 0.5752, 0.9829], ["O", "4e", 0.3138, 0.1948, 0.5387], ["F", "4e", 0.4998, 0.5718, 0.6614]], "relaxed_in": "r²SCAN+rVV10", "starting_structure": "a calculated one from the Materials Project"}}, "ground_state": {"method": "r²SCAN+rVV10", "program": "dft", "energy_above_hull_meV_per_atom": 0, "magnetic_order": "none"}, "notes_on_the_results": {"notes": ["Where the edges lie is less sure than the gap, since other valleys may come close.", "In HSE06, by the DFT code, at the same positions and without spin–orbit coupling, the layer's gap is 5.01 eV, direct or nearly so. The crystal's gap in HSE06 is 4.45 eV.", "In the DFT code's r²SCAN+rVV10, the layer's gap is 4.26 eV with spin–orbit coupling and 4.28 eV without."]}, "run_times": {"this_property": ["r²SCAN+rVV10 single point, 16 runs (24 atoms, 60 k-points): 7 to 15 s each on 16 vCPUs, summing to 2.6 min.", "r²SCAN+rVV10 single point, 3 runs (12 atoms, cell with vacuum): from 14 s (16 k-points) to 18 s (20 k-points) on 4 vCPUs (AMD EPYC), summing to 50 s.", "r²SCAN+rVV10 relaxation in a fixed cell, 10 runs (12 atoms, 20 k-points, cell with vacuum): from 9 s (5 steps) to 15 s (6 steps) on 16 vCPUs, summing to 2.1 min.", "r²SCAN+rVV10 single point with band energies, 6 runs (12 atoms, 20 k-points, cell with vacuum): from 10 s (bands at 29 k-points) to 19 s (bands at 61 k-points) on 16 vCPUs (AMD EPYC), summing to 83 s.", "HSE06 single point (12 atoms, 12 k-points, cell with vacuum): 13 s on 16 vCPUs (AMD EPYC).", "HSE06 single point with band energies (24 atoms, 18 k-points, bands at 1 k-point): 22 s on 16 vCPUs (AMD EPYC).", "r²SCAN+rVV10+SOC single point with band energies (12 atoms, 16 k-points, bands at 13 k-points, cell with vacuum): 21 s on 16 vCPUs (AMD EPYC).", "Together these used 1.9 vCPU-hours."]}}